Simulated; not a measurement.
{"formula": "C20H15OPS2", "space_group": "P-1", "property": "orbital make-up of the electronic states", "method": {"name": "r²SCAN+rVV10, with Löwdin's projections of the states", "program": "our DFT code", "known_error": "In our tests on 61 crystals, our DFT code and VASP agreed within 0.05 eV on a centre and 1 point on a share nine times in ten, but another choice of orbitals often changes a share by 10 to 60% of itself, and typically moves a centre by 0.1 eV, or by 0.3 for an early metal's d and 0.7 for a metal's p."}, "notes": ["Our DFT code projects the states on free atoms' orbitals, made orthogonal by Löwdin's method, and our own script averages over energy, so counts and shares are approximate.", "A shell's centre is the mean energy of the middle 80% of its filled states, over all its element's atoms, and its marks are the means around their 10% and 90% points. Its count includes its share of the bonds, so a formally empty shell has one too.", "Energies are from the valence-band top, and states are counted down to −12 eV. A shell may have gaps between its marks, so its centre is a mean and needn't be a level. Weight in a distant band can pull a mark far out, and the centre too.", "The shares of the highest filled and the lowest empty state are means over any states that are degenerate with them. Those within 0.3 eV can differ, since a flatter band nearby can outweigh that state.", "The rest of the states lies in shells that aren't named, such as most elements' outer s, or in no orbital, as between the atoms.", "The remaining notes are on the crystal's structure and ground state.", "In a crystal of molecules, the gap in r²SCAN+rVV10 was typically 35 to 45% narrower than by G₀W₀ in our tests."], "caution": "Some of these results are doubtful; see the notes after them.", "values": {"filled_shells": {"C 2p": {"electrons_per_atom": 2.9, "centre_eV": -5.18, "lower_mark_eV": -9.8, "upper_mark_eV": -1.6}, "H 1s": {"electrons_per_atom": 0.7, "centre_eV": -6.5, "lower_mark_eV": -10.2, "upper_mark_eV": -3.8}, "P 3p": {"electrons_per_atom": 1.8, "centre_eV": -6.34, "lower_mark_eV": -10.4, "upper_mark_eV": -3.7}, "O 2p": {"electrons_per_atom": 5.0, "centre_eV": -3.13, "lower_mark_eV": -5.9, "upper_mark_eV": -2.0}, "S 3p": {"electrons_per_atom": 3.7, "centre_eV": -3.85, "lower_mark_eV": -7.8, "upper_mark_eV": -1.4}}, "shares_within_0.3_eV_of_the_valence_band_top_percent": {"C 2p": 93, "S 3p": 5, "the rest": 2}, "shares_within_0.3_eV_of_the_conduction_band_bottom_percent": {"C 2p": 73, "S 3p": 19, "P 3p": 1, "the rest": 7}, "shares_of_the_highest_filled_state_percent": {"C 2p": 93, "S 3p": 5, "the rest": 2}, "shares_of_the_lowest_empty_state_percent": {"C 2p": 73, "S 3p": 18, "P 3p": 1, "H 1s": 1, "the rest": 7}}, "structure": {"cell": {"a": 6.161, "b": 8.372, "c": 16.942, "alpha": 79.86, "beta": 83.43, "gamma": 71.66}, "sites": [["C", "2i", -0.0074, 0.3566, 0.1097], ["C", "2i", 0.0519, 0.2417, 0.9907], ["C", "2i", 0.0864, 0.186, 0.5769], ["C", "2i", 0.1285, 0.2902, 0.5074], ["C", "2i", 0.1606, 0.1626, 0.9217], ["C", "2i", 0.153, 0.2747, 0.052], ["C", "2i", 0.2297, 0.6141, 0.9072], ["C", "2i", 0.2432, 0.0295, 0.7968], ["C", "2i", 0.26, 0.6266, 0.6904], ["C", "2i", 0.2669, 0.0817, 0.6227], ["C", "2i", 0.2859, 0.4941, 0.2697], ["C", "2i", 0.3514, 0.2919, 0.4837], ["C", "2i", 0.3658, 0.7378, 0.7104], ["C", "2i", 0.3803, 0.4555, 0.691], ["C", "2i", 0.389, 0.1235, 0.8943], ["C", "2i", 0.4355, 0.049, 0.8235], ["C", "2i", 0.3929, 0.6054, 0.2883], ["C", "2i", 0.4052, 0.3224, 0.2704], ["C", "2i", 0.4917, 0.0809, 0.5982], ["C", "2i", 0.4681, 0.8137, 0.4714], ["H", "2i", -0.0126, 0.3709, 0.4721], ["H", "2i", 0.0385, 0.3935, 0.1619], ["H", "2i", 0.0861, 0.8158, 0.4031], ["H", "2i", 0.082, 0.6755, 0.6756], ["H", "2i", 0.1089, 0.5428, 0.2538], ["H", "2i", 0.2974, 0.3691, 0.6759], ["H", "2i", 0.3369, 0.2384, 0.0554], ["H", "2i", 0.2997, 0.7395, 0.2864], ["H", "2i", 0.3851, 0.5528, 0.874], ["H", "2i", 0.2943, 0.8159, 0.492], ["H", "2i", 0.3201, 0.2372, 0.2552], ["H", "2i", 0.3851, 0.3742, 0.43], ["H", "2i", 0.3649, 0.9997, 0.3674], ["H", "2i", 0.3955, 0.9871, 0.2071], ["H", "2i", 0.5172, 0.1494, 0.9244], ["P", "2i", 0.1861, 0.9539, 0.7117], ["O", "2i", 0.0622, 0.0332, 0.2854], ["S", "2i", -0.0056, 0.8964, 0.1401], ["S", "2i", 0.2432, 0.6861, 0.9943]], "relaxed_in": "r²SCAN+rVV10", "starting_structure": "a measured one from the Crystallography Open Database"}, "ground_state": {"method": "r²SCAN+rVV10", "program": "our DFT code", "energy_above_hull_meV_per_atom": 188, "magnetic_order": "none"}, "notes_on_the_results": {"notes": ["What a shell has below the lowest energy that is counted, as in the 2s bands of N, O and F, is left out, so its count can be short. That limit may run through a band here, so the marks and centres of H 1s and P 3p may depend on it.", "The remaining notes are on the crystal's structure and ground state.", "Its volume ends 6% smaller than in the measured structure from which it began. The calculation leaves out thermal and zero-point expansion."]}, "run_times": {"this_property": ["Our DFT code, r²SCAN+rVV10 single point with density of states (78 atoms, 60 k-points, 280-point k-mesh for the density of states): 3.3 min on 16 vCPUs (AMD EPYC)."]}}